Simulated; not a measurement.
{"formula": "K2Sr2PuO6", "space_group": "C2/m", "property": "orbital make-up of the electronic states", "method": {"name": "r²SCAN+U (U = 1 eV on Pu), with Löwdin's projections of the states", "program": "dft", "known_error": "We haven't tested it with a U on an f shell, and without a U another choice of orbitals often changes a share by 10 to 60% of itself, and typically moves a centre by 0.1 eV, or by 0.3 for an early metal's d and 0.7 for a metal's p."}, "notes": ["The DFT code projects the states on free atoms' orbitals, made orthogonal by Löwdin's method, and our own script averages over energy, so counts and shares are approximate.", "A shell's centre is the mean energy of the middle 80% of its filled states, over all its element's atoms, and its marks are the means around their 10% and 90% points. Its count includes its share of the bonds, so a formally empty shell has one too.", "What a shell has below the lowest energy that is counted, as in the 2s bands of N, O and F, is left out, so its count can be short.", "Energies are from the valence-band top, and states are counted down to −12 eV, or −17 for K 3p. A shell may have gaps between its marks, so its centre is a mean and needn't be a level. Weight in a distant band can pull a mark far out, and the centre too.", "The U lowers the filled states of the shell that it acts on and raises the empty ones, so these figures depend on its size.", "In reality the 5f states of Pu are much changed by spin–orbit coupling and by correlation, which are left out, so their figures are only a rough guide.", "The shares of the highest filled and the lowest empty state are means over any states that are degenerate with them. Those within 0.3 eV can differ, since a flatter band nearby can outweigh that state.", "The rest of the states lies in shells that aren't named, such as most elements' outer s, or in no orbital, as between the atoms. Most metals' empty p shells aren't projected on, so their neighbours' counts and shares take in part of that weight.", "The empty d shell of Sr is projected on for the shares, and not for the counts.", "The d shells of Sr and Pu are wide enough to take in part of the neighbours' states, so their weight in the filled states can be too high.", "The remaining notes are on the crystal's structure and ground state.", "r²SCAN+U can choose the wrong magnetic order, or give one to a crystal that really has none."], "caution": "The crystal's structure or ground state is in some doubt; see the notes after the results.", "structure": {"cell": {"a": 6.31, "b": 10.591, "c": 6.541, "beta": 107.58}, "sites": [["K", "4g", 0, 0.168, 0], ["Sr", "4h", 0, 0.3369, 0.5], ["Pu", "2c", 0, 0, 0.5], ["O", "4i", 0.2133, 0, 0.3165], ["O", "8j", 0.1966, 0.1459, 0.6795]], "relaxed_in": "r²SCAN+U (U = 1 eV on Pu)", "starting_structure": "a calculated one from the Alexandria database"}, "values": {"filled_shells": {"K 3p": {"electrons_per_atom": 6.0, "centre_eV": -13.24, "lower_mark_eV": -13.4, "upper_mark_eV": -13.1}, "Pu 6d": {"electrons_per_atom": 1.6, "centre_eV": -3.31, "lower_mark_eV": -3.7, "upper_mark_eV": -2.8}, "Pu 5f": {"electrons_per_atom": 4.7, "centre_eV": -2.05, "lower_mark_eV": -3.0, "upper_mark_eV": -0.5}, "O 2p": {"electrons_per_atom": 4.9, "centre_eV": -2.28, "lower_mark_eV": -3.5, "upper_mark_eV": -1.2}}, "shares_within_0.3_eV_of_the_valence_band_top_percent": {"Pu 5f": 52, "O 2p": 43, "Sr 4d": 2, "the rest": 3}, "shares_within_0.3_eV_of_the_conduction_band_bottom_percent": {"Pu 5f": 78, "O 2p": 17, "Sr 4d": 2, "the rest": 3}, "shares_of_the_highest_filled_state_percent": {"Pu 5f": 49, "O 2p": 47, "Sr 4d": 1, "the rest": 3}, "shares_of_the_lowest_empty_state_percent": {"Pu 5f": 79, "O 2p": 15, "Sr 4d": 2, "the rest": 4}, "other_spins_edge_below_the_valence_band_top_eV": 1.05, "other_spins_edge_above_the_conduction_band_bottom_eV": 0.73, "top_and_bottom_have_opposite_spins": false}, "ground_state": {"method": "r²SCAN+U", "program": "dft", "energy_above_hull_meV_per_atom": 48, "magnetic_order": "ferromagnetic", "kind_of_order_is_decided_in_this_method": false}, "notes_on_the_results": {"notes": ["The highest energy at which K 3p holds most of the states is −13.02 eV, and the next band begins 9.15 eV above that.", "The remaining notes are on the crystal's structure and ground state.", "The ground state's moments on plutonium are the spins alone, without the orbital moments that spin–orbit coupling brings. The real moments on plutonium, and their order, may be quite different, or they may vanish.", "The magnetic order is undecided, since the lowest states are too close to rank with confidence.", "The electrons with a U may settle in several states, and this is the lowest that a search found in this cell."]}, "run_times": {"this_property": ["r²SCAN+U single point with density of states, 2 runs (11 atoms, 100 k-points, 1,089-point k-mesh for the density of states, spin-polarised): 34 to 44 s each on 16 vCPUs (AMD EPYC).", "Of these, the runs added for the analysis of the shells (methods run: r²SCAN+U) used 12 vCPU-minutes.", "Of these, the runs added for the analysis of the band edges (methods run: r²SCAN+U) used 9.1 vCPU-minutes.", "A calculation may also rest on runs that weren't added for it."]}}